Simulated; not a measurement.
{"formula": "Pd2OF2", "space_group": "I4_1/amd", "property": "Bader charges", "method": {"name": "r²SCAN, with Bader's analysis of the density", "program": "our DFT code", "known_error": "In our tests on over 100 crystals, our DFT code's and VASP's mean charges of an element differed by 0.01 e in the median, and by about 0.3 e at most, in perchlorates, where our DFT code's match a calculation with all the electrons."}, "notes": ["A Bader charge is not an oxidation state: in a salt it's usually smaller, and in an alloy it also counts how the atoms share the space.", "Our own script averages the atoms' charges, and gives any maximum of the density on a bond between two like atoms of a non-metal or metalloid to those atoms.", "The remaining notes are on the crystal's structure and ground state.", "In our tests on compounds of Rh, Ir, Pd, Pt or Au with oxygen or a halogen, the gap in r²SCAN was typically 30 to 50% narrower than HSE06's, which may itself be too wide."], "values": {"mean_charges_e": {"Pd": 1.04, "O": -0.88, "F": -0.61}, "mean_basin_volumes_Å3": {"Pd": 20.1, "O": 9.7, "F": 16.1}}, "structure": {"origin_choice": 2, "cell": {"a": 6.005, "c": 10.413}, "sites": [["Pd", "8c", 0, 0, 0], ["O", "4a", 0, 0.75, 0.125], ["F", "8e", 0, 0.25, 0.1309]], "relaxed_in": "r²SCAN", "starting_structure": "a calculated one from the Open Quantum Materials Database"}, "ground_state": {"method": "r²SCAN", "program": "our DFT code", "energy_above_hull_meV_per_atom": 109, "magnetic_order": "none"}, "notes_on_the_results": {"notes": ["The basins leave out 12% of the cell, where the density is under 0.001 electrons per bohr³.", "The remaining notes are on the crystal's structure and ground state.", "The crystal's relaxation began in space group Fddd with 10 atoms in the primitive cell, and ended within 0.03 Å of the higher symmetry of space group I4_1/amd."]}, "run_times": {"this_property": ["Our DFT code, r²SCAN single point with Bader charges (10 atoms, 6×6×6 k-mesh): 14 s on 4 vCPUs (AMD EPYC)."]}}